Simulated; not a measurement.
{"formula": "C14H12N2O3S", "space_group": "P-1", "property": "spin–orbit splittings at the band edges", "method": {"name": "r²SCAN with spin–orbit coupling", "program": "dft", "known_error": "In our tests on 11 semiconductors with no atom heavier than tellurium, r²SCAN's split-off energies were typically 5% under the measured ones (in Carrier and Wei, arXiv:cond-mat/0403409), while its gaps are usually too narrow, and its spin splittings have had only one test against measurement (Sakano et al., arXiv:1205.3005)."}, "notes": ["The bands, and so the gap, were made self-consistent with spin–orbit coupling, with no atom moved.", "The crystal has an inversion, which with time reversal keeps every level twofold, so no band's spins are split.", "Coordinates of k are in the reciprocal axes of the conventional cell.", "The remaining notes are on the crystal's structure and ground state.", "In a crystal of molecules, the gap in r²SCAN+rVV10 was typically 35 to 45% narrower than by G₀W₀ in our tests."], "structure": {"cell": {"a": 4.864, "b": 11.148, "c": 11.802, "alpha": 75.4, "beta": 80.01, "gamma": 80.44}, "sites": [["C", "2i", 0.0118, 0.4627, 0.3108], ["C", "2i", 0.0132, 0.5836, 0.1107], ["C", "2i", 0.0496, 0.8996, 0.7235], ["C", "2i", 0.0566, 0.8499, 0.8439], ["C", "2i", 0.1327, 0.4828, 0.1922], ["C", "2i", 0.2007, 0.0007, 0.6706], ["C", "2i", 0.2193, 0.3369, 0.8543], ["C", "2i", 0.2095, 0.8973, 0.9089], ["C", "2i", 0.2176, 0.458, 0.6521], ["C", "2i", 0.3324, 0.3586, 0.7352], ["C", "2i", 0.3542, 0.0458, 0.7379], ["C", "2i", 0.3646, 0.9962, 0.8574], ["C", "2i", 0.3836, 0.1546, 0.55], ["C", "2i", 0.3867, 0.3985, 0.155], ["H", "2i", 0.0635, 0.2268, 0.1137], ["H", "2i", 0.0955, 0.3832, 0.3749], ["H", "2i", 0.1059, 0.1012, 0.419], ["H", "2i", 0.1038, 0.5995, 0.0183], ["H", "2i", 0.2045, 0.856, 1.0028], ["H", "2i", 0.3125, 0.2594, 0.9177], ["H", "2i", 0.3063, 0.474, 0.5598], ["H", "2i", 0.3833, 0.3032, 0.2079], ["H", "2i", 0.4036, 0.3976, 0.0617], ["H", "2i", 0.4496, 0.2245, 0.4727], ["H", "2i", 0.4219, 0.5693, 0.8328], ["H", "2i", 0.4877, 0.0316, 0.9066], ["O", "2i", 0.098, 0.1492, 0.3356], ["O", "2i", 0.2275, 0.8021, 0.2152], ["O", "2i", 0.2419, 0.6805, 0.4243], ["N", "2i", 0.2231, 0.0705, 0.555], ["N", "2i", 0.4757, 0.1444, 0.6568], ["S", "2i", 0.3789, 0.7417, 0.3121]], "relaxed_in": "r²SCAN+rVV10", "starting_structure": "a measured one from the Crystallography Open Database"}, "values": {"r²SCAN_gap_without_the_coupling_eV": 2.54, "r²SCAN_gap_with_the_coupling_eV": 2.54, "valence_top_at": "zone-boundary point k = (0.5, 0.5, 0.5)", "conduction_bottom_at": "zone-boundary point k = (0.5, 0, 0)", "valence_spin_splitting_meV": 0, "valence_spin_splitting_coefficient_α_eV_Å": 0, "conduction_spin_splitting_meV": 0, "conduction_spin_splitting_coefficient_α_eV_Å": 0}, "ground_state": {"method": "r²SCAN+rVV10", "program": "dft", "energy_above_hull_meV_per_atom": 237, "magnetic_order": "none"}, "notes_on_the_results": {"notes": ["Without the coupling, neither edge is a threefold level that lies clear of the other bands, so no split-off energy is given."]}, "run_times": {"this_property": ["r²SCAN single point, 2 runs (64 atoms): 11 s (16 k-points) and 24 s (72 k-points) on 16 vCPUs (Intel Xeon).", "r²SCAN single point with band energies, 2 runs (64 atoms, 16 k-points): 24 s (bands at 39 k-points) and 28 s (bands at 76 k-points) on 16 vCPUs (Intel Xeon).", "r²SCAN+SOC single point with band energies (64 atoms, 16 k-points, with a search for the band edges over many further k-points): 41 s on 16 vCPUs (Intel Xeon).", "Together these used 34 vCPU-minutes."]}}